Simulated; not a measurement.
{"formula": "LiYBr4", "space_group": "P2/m", "property": "refractive index and optical absorption", "method": {"name": "r²SCAN+rVV10 by independent particles, moved to HSE06's gap, without excitons, local fields, phonons or spin–orbit coupling", "program": "dft", "known_error": "In our tests on 54 crystals with direct gaps over 1.2 eV, it missed the refractive index measured below the gap by 3% on average, while Abbe numbers were about a quarter too high, and absorption near the edge was often only half the measured."}, "notes": ["Local fields would lower the index and the absorption most for light polarised perpendicular to its layers. In our tests on four layered semiconductors, that index less the one within the layers was 0.2 to 0.6 too high, so a large birefringence may be half the real one, and a small one many times too small or of the wrong sign.", "The onsets rest on HSE06's gap, which is too narrow in such halides, and leave out excitons, which lower a real edge and so take back part of that error. In our tests on five, that gap lay from 1.5 eV under the measured edge of absorption to 0.3 above it.", "The remaining notes are on the crystal's structure and ground state.", "The gap of a halide in r²SCAN+rVV10 is typically 25 to 35% too narrow, by our tests."], "caution": "Some of these results are doubtful; see the notes after them.", "structure": {"cell": {"a": 6.85, "b": 4.059, "c": 6.648, "beta": 109.03}, "sites": [["Li", "1a", 0, 0, 0], ["Y", "1e", 0.5, 0.5, 0], ["Br", "2m", 0.255, 0, 0.7447], ["Br", "2n", 0.2371, 0.5, 0.2353]], "relaxed_in": "r²SCAN+rVV10", "starting_structure": "a calculated one from the Alexandria database"}, "values": {"refractive_index_at_long_wavelengths": 1.86, "electronic_permittivity": 3.47, "refractive_index_at_589_nm": 1.91, "refractive_index_at_589_nm_by_polarisation": {"at 42° from c": 1.87, "along b": 1.91, "at 23° from a": 1.94}, "birefringence_at_long_wavelengths": 0.063, "birefringence_at_589_nm": 0.072, "abbe_number": 29, "onset_of_direct_absorption_at_1_per_μm_eV": 5.11, "onset_above_band_gap_eV": 1.0, "onset_of_direct_absorption_at_10_per_μm_eV": 5.37, "direct_absorption_at_589_nm_per_μm": 0, "efficiency_of_an_ideal_solar_cell_0.5_μm_thick_by_direct_absorption_percent": 0.0}, "ground_state": {"method": "r²SCAN+rVV10", "program": "dft", "energy_above_hull_meV_per_atom": 15, "magnetic_order": "none"}, "notes_on_the_results": {"notes": ["Every transition is moved up by 0.74 eV, which makes the least direct gap 4.11 eV, as in HSE06. That is also its band gap.", "The transition across r²SCAN+rVV10's least direct gap, at Γ, is forbidden or nearly so: its Kane energy 2|p|²/m is under 0.01 eV. The first transition at that point whose mean Kane energy is 1 eV or more lies 1.25 eV higher.", "Direct absorption that is under 1 per μm, but can still matter in a thick piece, begins at the least direct gap of 4.11 eV.", "Some polarisation reaches 1 per μm at 4.54 eV, but from 4.90 to 5.05 eV none does, and only at 5.32 eV do they all. The first polarisation lies along b and the last along b, 0° apart. In between, the strongest absorption falls back to 0.55 per μm, at 5.00 eV.", "Up to 11 eV, the mean ε₂, smoothed by 0.1 eV, has peaks of 5.1 at 6.0 eV and 6.6 at 8.3 eV.", "Spin–orbit coupling, which is left out, narrows the band gap by 0.09 eV, and may move the onsets by as much.", "A weaker band lies below the main absorption, and the onset at 1 per μm may be either's."]}, "run_times": {"this_property": ["HSE06 single point with band energies (6 atoms, 45 k-points, bands at 7 k-points): 10 s on 16 vCPUs (Intel Xeon).", "r²SCAN+rVV10 single point with independent-particle optics (6 atoms, 96 k-points, 24-point k-mesh for the optics, 58 bands, k·p interpolation between the k-points): 26 s on 4 vCPUs (AMD EPYC).", "r²SCAN+rVV10 single point with independent-particle optics (6 atoms, 96 k-points, 1 k-point for the optics, 19 empty bands): 11 s on 4 vCPUs (AMD EPYC).", "Together these used 5.1 vCPU-minutes."]}}